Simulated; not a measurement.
{"title": "Solution and diffusion of N in amorphous TiN", "host": "amorphous TiN", "guest": "N", "method": "Plane-wave PAW DFT in VASP 6.6.1, as means over periodic cells of 100 to 120 atoms that learned potentials quenched. The learned potential PET-MAD-S 1.6 mapped the guest's sites and hops. r²SCAN chose among them, and relaxed the lowest site and the highest saddle. PBEsol and RPBE are single points on those structures, scaled to their own volumes of the host, and may themselves prefer others. The searches, relaxations and vibrations used 400 eV, the k-point (¼, ¼, ¼), Gaussian smearing of 0.15 eV and, for most elements, cheaper PAW files. The final single points used 500 eV, a shifted 2×2×2 mesh and smearing of 0.1 eV, extrapolated to none, with the files N_GW_new, Ti_sv. Atoms were moved without spin. r²SCAN's final run was repeated from starting moments for the glass alone, and for another structure if that or a rough test of its own gained over 0.01 eV. The lower counts, and the other methods have no spin. r²SCAN favours moments, so a few μB in a cell needn't mean that the real glass is magnetic. The potential's own forces on the glass alone were subtracted from it, and we added weak springs against the glass's rearrangements, which it puts too low. Sites and tops were ranked by DFT's single points, less the potential's estimate of their further relaxation, and it also chose the steps of DFT's relaxations. The highest saddle was converged on DFT's forces, has a negative curvature along its mode, and was relaxed to both sides. The energies of the other sites and tops are r²SCAN's single points at structures that the potential relaxed, and so are too high, and can lie over the converged saddle. The chain's neighbours and jumps are all the potential's, and its sample of places is spread evenly over the potential's ranking.", "lab_check": "This sort of case hasn't been checked against measurements. For H in metallic glasses, the same calculation mostly gave barriers that were too high, by 30 to 80%, and too low a D.", "known_errors": "Six cells with H, O or F were repeated in r²SCAN in four ways: on a 3×3×3 mesh, at 600 eV with more exact PAW files, relaxed on the final settings, and in a second program (our DFT code). The activation energy of diffusion moved by at most 0.08 eV or 6%, and the solution energy by at most 0.03 eV or 14% for H, and 0.11 eV or 3% for O and F. The search can err by more. A harder map, from another seed, changed neither energy in three cells with H. In six with O or F it left the solution energy alone, and changed the activation energy by −7 to +3%, or once by −13% through a fall of the glass's own. In three with Cl it moved the solution energy by −0.9 to +0.2 eV (up to 70%), and the activation energy by −8 to +39%. Relaxing four more sites in DFT gave a lower total energy in 2 of 12 cells with O or F, by 8 and 24% of the activation energy, perhaps through falls of the glass's own. No other guest had these tests. They came before a further search, with the guest in each host atom's place, which a cell names if it had it. Between the cells of one glass, the activation energy of diffusion has a standard deviation of about 15%. The solution energy's is 0.06 eV for H in alloys and 0.2 eV in nitrides and carbides (of a typical 0.4 eV), 0.2 to 0.3 eV for N, O and F (about 10%), 0.3 to 0.4 eV for B, C and Cl (35 to 50%), and 0.2, 0.45 and 0.7 eV for He, S and Ar (about 20%). Br's is 0.7 eV, as large as its typical value. A smaller difference between two hosts may be chance.", "the_host": {"cells": "2 periodic cells with no surface, chosen from four or five for a low energy and no strong Bragg peak, though so small a cell can be partly ordered or demixed. Learned potentials quenched them from the melt (PET-MAD-S 1.6 at about 700 and 2000 K/ps), with springs to keep hot anions from pairing. The learned PET-MAD-S 1.6 annealed each briefly and kept whichever of 340 or more local disturbances, swaps of unlike atoms among them, lowered it, and r²SCAN relaxed it to about zero stress, in our DFT code, which also gave its density and modulus. Such a glass can still settle further, and a deposited film can be more porous, less pure or crystalline.", "atoms_in_a_cell": {"N": 60, "Ti": 60}, "density_g_cm3": 4.77, "rough_bulk_modulus_GPa": 200.0}, "definitions": "The guest is one added, neutral atom in a cell of fixed size. No atom is taken out, so a slow reaction with the film could end lower. Its solution energy is that of the lowest site found, over the glass and one atom's share of N₂ gas, in the same method. The activation energy of permeation is that of the highest saddle on the lowest chain of hops found that repeats without end, in whichever direction is easiest, from the same zero, and can be negative. That of diffusion is the difference of the two. Both are for a dilute guest that has found the lowest site, with no pores, surfaces or other guests, and none of the three includes vibrations. A chain restores the glass once in each period, so any easier way that leaves it changed, as by trading places with its atoms, is missed. Sites at which the potential shows that the glass has had a fall of its own aren't used. Where DFT still finds that the glass's moves at the site or the saddle lower it without the guest, that energy counts from the lower glass. The guest's own damage can hide such a fall, and none is taken out of the total energies of the chain and the other places. Vibrations are the guest's own, harmonic, with the host held, and at the saddle the two highest count. All three can be real there, since the unstable mode also moves the host. A zero-point term is to be added to its energy. D can be off by several orders of magnitude, and by most when cold. It's the chain's mean squared jump times the quantum harmonic rate from the lowest site over the highest saddle, with no tunnelling, no other sites filled and no other saddles. Its mean over the cells is geometric. A partial volume comes from the rise in pressure and the host's rough bulk modulus, and so does the estimated change at a relaxed volume, which isn't included in any value. Neighbours are at most 15% farther than the nearest atom, or 28% once each distance is divided by the sum of the two covalent radii. atoms_near gives the x, y and z from the guest, in Å, of the atoms within 3.4 Å. Charges are Bader's.", "means_over_the_cells": {"solution_energy_eV": {"r²SCAN": -2.39, "PBEsol": -2.22, "RPBE": -1.63}, "activation_energy_of_permeation_eV": {"r²SCAN": 1.25, "PBEsol": 1.06, "RPBE": 1.64}, "activation_energy_of_diffusion_eV": {"r²SCAN": 3.64, "PBEsol": 3.28, "RPBE": 3.27}, "zero-point_terms_eV": {"r²SCAN": {"solution_energy": 0.02, "activation_energy_of_permeation": -0.01, "activation_energy_of_diffusion": -0.03}}, "log10_of_D_in_m²_per_s": {"25 °C": {"r²SCAN": -67.7, "PBEsol": -61.6, "RPBE": -61.5, "spread": 6.2}, "100 °C": {"r²SCAN": -55.4, "PBEsol": -50.5, "RPBE": -50.5, "spread": 4.9}, "400 °C": {"r²SCAN": -33.6, "PBEsol": -30.8, "RPBE": -30.8, "spread": 2.7}}, "log10_of_the_ideal_gas's_pressure_in_bar_that_half_fills_the_lowest_site": {"25 °C": {"r²SCAN": -71.9, "PBEsol": -66.2, "RPBE": -46.4, "spread": 25.5}, "100 °C": {"r²SCAN": -55.6, "PBEsol": -51.1, "RPBE": -35.3, "spread": 20.4}, "400 °C": {"r²SCAN": -26.9, "PBEsol": -24.4, "RPBE": -15.6, "spread": 11.3}}}, "methods_agree_on_the_sign_of": {"solution_energy": true, "activation_energy_of_permeation": true}, "methods'_spread_as_a_%_of_the_activation_energy_of_diffusion": 10, "by_cell": {"cell 1": {"search": "On the potential, 220 starts, 100 shakes of the lower sites and 701 rough paths gave sites at 136 places over 1 Å apart, and 51 saddles. No saddles were found to join 22 of the paths that were refined, which count by their highest points. Of its 243 minima, 7 weren't used, as the glass there had made a move that, on the potential, also lowers it without the guest.", "solution_energy_eV": {"r²SCAN": -2.42, "PBEsol": -2.35, "RPBE": -1.75}, "activation_energy_of_permeation_eV": {"r²SCAN": 0.95, "PBEsol": 0.73, "RPBE": 1.34}, "activation_energy_of_diffusion_eV": {"r²SCAN": 3.37, "PBEsol": 3.08, "RPBE": 3.09}, "r²SCAN": {"lowest_site": {"neighbours_Å": "Ti 1.97, Ti 2.01, Ti 2.06, Ti 2.18, Ti 2.37", "charge_e": -1.77, "cell's_moment_μB": {"with_the_guest": 0.0, "glass_alone": 0.0}, "wavenumbers_per_cm": "304, 421, 646", "partial_volume_Å³": 6.7, "estimated_change_at_a_relaxed_volume_eV": -0.04, "host's_largest_move_Å": "N 2.01", "without_the_guest": "the glass relaxes to another state, at +0.73 eV on the searches' settings", "atoms_near": "Ti -0.70 0.59 -1.74; Ti 1.03 -0.03 1.72; Ti -1.76 -0.86 0.62; Ti 1.85 -0.86 -0.78; Ti -0.98 1.98 0.87; N 1.04 2.18 1.42; N -2.60 -0.60 -1.18; N 1.22 -2.72 -0.20; Ti -1.07 -2.22 -1.80; N -1.94 2.19 -1.06; N -2.78 0.79 1.17; N 2.86 -0.65 1.09; N 0.61 2.05 -2.42; Ti 2.00 2.50 -0.46; N 0.60 -1.93 2.57; N -1.70 -2.94 -0.03"}, "highest_saddle": {"neighbours_Å": "N 1.72, Ti 1.92, Ti 2.04, Ti 2.14", "charge_e": -1.2, "cell's_moment_μB": {"with_the_guest": 0.0, "glass_alone": 0.0}, "wavenumbers_per_cm": "344i, 298, 579", "partial_volume_Å³": 6.6, "estimated_change_at_a_relaxed_volume_eV": -0.04, "host's_largest_move_Å": "Ti 1.10", "without_the_guest": "the glass relaxes to another state, at +0.82 eV on the searches' settings", "atoms_near": "N 1.03 -1.35 -0.28; Ti -1.88 -0.13 0.35; Ti 1.29 0.92 -1.29; Ti 0.04 1.74 1.25; Ti 0.26 -1.54 1.92; N 1.38 0.38 2.25; N -1.95 1.83 0.71; N -1.55 -1.95 1.21; N -0.37 1.34 -2.50; Ti 2.57 -0.95 1.07; Ti 0.81 -1.95 -2.21; Ti -1.39 2.61 -1.22; N -2.75 -1.06 -1.26; N 3.20 0.57 -0.35; Ti -2.07 0.20 -2.61"}, "total_energies_over_the_lowest_site's_on_the_searches'_settings_eV": {"an_even_sample_of_the_places": [["5 Ti", 1.77], ["4 Ti", 1.95], ["1 N, 5 Ti", 2.87], ["1 N, 5 Ti", 3.37], ["1 N, 4 Ti", 3.73], ["1 N, 4 Ti", 4.1], ["1 N, 3 Ti", 4.34], ["1 N, 4 Ti", 4.58], ["1 N, 3 Ti", 4.86], ["5 Ti", 5.25]], "one_period_of_the_chain": [{"from": "1 N, 3 Ti", "site_eV": 3.22, "jump_Å": 1.6, "through": "1 N, 3 Ti", "converged_saddle_eV": 3.42}, {"from": "4 Ti", "site_eV": 2.3, "jump_Å": 1.9, "through": "4 Ti", "top_eV": 2.41}, {"from": "4 Ti", "site_eV": 0.69, "jump_Å": 3.8, "through": "4 Ti", "rough_path's_top_eV": 3.27}, {"from": "5 Ti", "site_eV": 2.61, "jump_Å": 1.3, "through": "3 Ti", "top_eV": 2.82}, {"from": "4 Ti", "site_eV": 2.84, "jump_Å": 0.9, "through": "4 Ti", "top_eV": 3.34}, {"from": "4 Ti", "site_eV": 3.14, "jump_Å": 1.8, "through": "3 Ti", "top_eV": 3.16}, {"from": "5 Ti", "site_eV": 1.63, "jump_Å": 0.9, "through": "4 Ti", "top_eV": 2.18}, {"from": "5 Ti", "site_eV": 2.08, "jump_Å": 1.8, "through": "3 Ti", "top_eV": 3.44}, {"from": "1 N, 5 Ti", "site_eV": 3.15, "jump_Å": 2.7, "through": "3 Ti", "rough_path's_top_eV": 3.37}]}}}, "cell 2": {"search": "On the potential, 220 starts, 100 shakes of the lower sites and 787 rough paths gave sites at 154 places over 1 Å apart, and 52 saddles. No saddles were found to join 48 of the paths that were refined, which count by their highest points.", "solution_energy_eV": {"r²SCAN": -2.35, "PBEsol": -2.09, "RPBE": -1.52}, "activation_energy_of_permeation_eV": {"r²SCAN": 1.55, "PBEsol": 1.38, "RPBE": 1.93}, "activation_energy_of_diffusion_eV": {"r²SCAN": 3.91, "PBEsol": 3.47, "RPBE": 3.45}, "r²SCAN": {"lowest_site": {"neighbours_Å": "Ti 1.89, Ti 1.96, Ti 1.98, Ti 1.98", "charge_e": -1.54, "cell's_moment_μB": {"with_the_guest": 0.0, "glass_alone": 0.0}, "wavenumbers_per_cm": "377, 648, 713", "partial_volume_Å³": 3.1, "estimated_change_at_a_relaxed_volume_eV": -0.01, "host's_largest_move_Å": "N 0.53", "without_the_guest": "the glass relaxes back", "atoms_near": "Ti 1.65 0.42 -0.82; Ti -0.64 0.09 1.85; Ti 0.30 -1.95 0.09; Ti -0.91 1.72 -0.36; N -1.15 -1.86 1.55; N 0.97 -0.23 -2.54; N -0.41 2.20 1.61; N 2.35 -1.43 -0.46; N 0.95 2.45 -1.01; N -2.82 0.05 -0.14; N -0.94 -2.37 -1.35; N 2.62 1.11 1.02; Ti -2.58 -1.90 0.00; Ti 1.39 2.82 0.93; N -1.57 1.97 -2.23; Ti -0.55 -1.29 -3.05"}, "highest_saddle": {"neighbours_Å": "N 1.40, Ti 2.01, Ti 2.04, Ti 2.54", "charge_e": -1.0, "cell's_moment_μB": {"with_the_guest": 0.0, "glass_alone": 0.0}, "wavenumbers_per_cm": "286, 393, 728", "partial_volume_Å³": 6.2, "estimated_change_at_a_relaxed_volume_eV": -0.03, "host's_largest_move_Å": "N 0.75", "without_the_guest": "the glass relaxes back", "atoms_near": "N -1.19 -0.47 0.57; Ti -0.09 0.32 -1.98; Ti 0.22 -1.88 0.74; Ti 1.11 1.01 2.05; N 2.09 -1.83 0.15; Ti -0.96 2.61 -0.42; N 0.60 2.11 -1.79; N 0.47 2.63 1.08; Ti -2.90 -0.01 -0.46; N 2.65 1.00 0.87; Ti -2.17 0.32 2.12; Ti 1.88 2.39 -0.33; N -2.15 1.34 -1.75; N 1.16 -1.18 -2.76; N -2.32 2.11 1.10; N -0.58 0.65 3.26"}, "total_energies_over_the_lowest_site's_on_the_searches'_settings_eV": {"an_even_sample_of_the_places": [["4 Ti", 1.63], ["5 Ti", 2.29], ["1 N, 2 Ti", 3.18], ["1 N, 5 Ti", 3.12], ["1 N, 5 Ti", 3.62], ["1 N, 3 Ti", 3.78], ["1 N, 6 Ti", 3.96], ["1 N, 5 Ti", 4.31], ["1 N, 5 Ti", 4.4], ["1 N, 3 Ti", 5.1]], "one_period_of_the_chain": [{"from": "1 N, 2 Ti", "site_eV": 3.97, "jump_Å": 1.0, "through": "1 N, 2 Ti", "converged_saddle_eV": 3.88}, {"from": "1 N, 3 Ti", "site_eV": 4.11, "jump_Å": 0.1, "through": "1 N, 3 Ti", "top_eV": 3.95}, {"from": "1 N, 3 Ti", "site_eV": 3.81, "jump_Å": 1.7, "through": "1 N, 4 Ti", "rough_path's_top_eV": 3.87}, {"from": "5 Ti", "site_eV": 2.04, "jump_Å": 0.2, "through": "4 Ti", "top_eV": 2.09}, {"from": "4 Ti", "site_eV": 2.05, "jump_Å": 0.2, "through": "4 Ti", "top_eV": 2.15}, {"from": "4 Ti", "site_eV": 2.39, "jump_Å": 0.8, "through": "3 Ti", "top_eV": 2.58}, {"from": "4 Ti", "site_eV": 2.49, "jump_Å": 3.3, "through": "3 Ti", "rough_path's_top_eV": 3.8}, {"from": "1 N, 3 Ti", "site_eV": 2.42, "jump_Å": 0.1, "through": "1 N, 3 Ti", "top_eV": 3.09}, {"from": "1 N, 3 Ti", "site_eV": 3.0, "jump_Å": 1.7, "through": "1 N, 2 Ti", "top_eV": 3.22}, {"from": "4 Ti", "site_eV": 1.5, "jump_Å": 0.5, "through": "4 Ti", "rough_path's_top_eV": 2.12}, {"from": "5 Ti", "site_eV": 1.26, "jump_Å": 3.1, "through": "3 Ti", "converged_saddle_eV": 3.6}, {"from": "4 Ti", "site_eV": 2.42, "jump_Å": 2.2, "through": "1 N, 3 Ti", "rough_path's_top_eV": 3.91}, {"from": "1 N, 3 Ti", "site_eV": 3.14, "jump_Å": 1.1, "through": "1 N, 4 Ti", "top_eV": 3.3}, {"from": "1 N, 5 Ti", "site_eV": 3.07, "jump_Å": 0.3, "through": "1 N, 4 Ti", "top_eV": 3.58}, {"from": "1 N, 4 Ti", "site_eV": 3.44, "jump_Å": 0.4, "through": "1 N, 5 Ti", "top_eV": 3.38}, {"from": "1 N, 5 Ti", "site_eV": 3.26, "jump_Å": 0.5, "saddle": "none on the potential"}, {"from": "1 N, 6 Ti", "site_eV": 2.93, "jump_Å": 0.4, "through": "1 N, 6 Ti", "top_eV": 3.14}, {"from": "5 Ti", "site_eV": 1.96, "jump_Å": 0.9, "through": "5 Ti", "top_eV": 2.6}, {"from": "5 Ti", "site_eV": 2.65, "jump_Å": 2.3, "through": "3 Ti", "top_eV": 2.96}, {"from": "4 Ti", "site_eV": 1.33, "jump_Å": 0.0, "through": "4 Ti", "top_eV": 1.36}, {"from": "4 Ti", "site_eV": 1.51, "jump_Å": 2.0, "through": "1 Ti", "rough_path's_top_eV": 3.01}, {"from": "3 Ti", "site_eV": 2.5, "jump_Å": 0.6, "through": "3 Ti", "top_eV": 2.52}, {"from": "3 Ti", "site_eV": 2.48, "jump_Å": 1.1, "through": "1 N, 2 Ti", "rough_path's_top_eV": 3.93}, {"from": "1 N, 2 Ti", "site_eV": 3.25, "jump_Å": 0.1, "saddle": "none on the potential"}, {"from": "1 N, 2 Ti", "site_eV": 3.51, "jump_Å": 0.4, "through": "1 N, 2 Ti", "top_eV": 3.94}]}}}}, "doubts": ["The chain is one on which the added N atom itself travels. Trading places with the host's own N wasn't searched, and may be easier.", "Some of these results are doubtful; see the notes after them."], "notes_on_the_results": {"doubts": ["In cell 1, at the lowest site one of the host's N atoms has moved 2.0 Å, to another place. The search can miss lower sites of that sort, and the way to this one wasn't calculated."]}, "run_times": ["r²SCAN relaxation of the glass alone, in VASP, 2 runs (120 atoms): 618 to 642 s each on 16 vCPUs (AMD EPYC, Intel Xeon).", "a map of the guest's sites and hops on the learned potential PET-MAD-S 1.6, 2 runs (121 atoms): 8,227 to 9,961 s each on 32 vCPUs (AMD EPYC, Intel Xeon).", "r²SCAN single points, relaxations and vibrations at the guest's sites, in VASP, 3 runs (121 atoms): 413 to 4,624 s each on 32 vCPUs (AMD EPYC, Intel Xeon).", "final r²SCAN single point without spin, in VASP, 7 runs (120 to 121 atoms): 935 to 1,885 s each on 32 vCPUs (AMD EPYC, Intel Xeon).", "final r²SCAN single point with spin, in VASP, 2 runs (120 atoms): 1,602 to 3,485 s each on 32 vCPUs (AMD EPYC, Intel Xeon).", "r²SCAN single points with and without spin, in VASP, 5 runs (121 atoms): 534 to 1,209 s each on 16 vCPUs (AMD EPYC, Intel Xeon).", "final PBEsol single point without spin, in VASP, 7 runs (120 to 121 atoms): 348 to 601 s each on 32 vCPUs (AMD EPYC, Intel Xeon).", "final RPBE single point without spin, in VASP, 7 runs (120 to 121 atoms): 463 to 572 s each on 32 vCPUs (AMD EPYC, Intel Xeon).", "r²SCAN relaxation of the glass with its guest taken out, in VASP, 9 runs (120 atoms): 993 to 3,011 s each on 16 vCPUs (AMD EPYC, Intel Xeon).", "r²SCAN single points, saddles and vibrations along the guest's chains of hops, in VASP, 2 runs (121 atoms): 6,472 to 33,189 s each on 32 vCPUs (AMD EPYC).", "r²SCAN single points of the guest's gas or crystal, in VASP (2 atoms): 238 s on 16 vCPUs (Intel Xeon).", "PBEsol single points of the guest's gas or crystal, in VASP (2 atoms): 214 s on 16 vCPUs (AMD EPYC).", "RPBE single points of the guest's gas or crystal, in VASP (2 atoms): 328 s on 16 vCPUs (AMD EPYC)."]}